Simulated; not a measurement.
{"formula": "SrMo6Te8", "space_group": "R-3", "property": "band gap", "method": {"name": "HSE06, without phonons or spin–orbit coupling, but for the values that name the coupling", "program": "dft", "known_error": "In our tests HSE06 closed several narrow gaps, of up to 0.3 eV, and an optical one of 0.75 eV. A zero can also be false where the real crystal has a lower symmetry."}, "notes": ["The calculation keeps the crystal's symmetry, so it could miss a gap that needs orbitals or charges to order, or atoms to pair."], "structure": {"cell": {"a": 10.142, "c": 12.895}, "sites": [["Sr", "3a", 0, 0, 0], ["Mo", "18f", 0.0096, 0.1575, 0.4138], ["Te", "6c", 0, 0, 0.2433], ["Te", "18f", 0.0012, 0.3604, 0.2497]], "relaxed_in": "r²SCAN+rVV10", "starting_structure": "a guess, made by putting other elements into another crystal's structure, and relaxing or resizing it with learned potentials"}, "values": {"band_gap_eV": 0.0, "band_gap_with_spin_orbit_eV": 0.0}, "ground_state": {"method": "r²SCAN+rVV10", "program": "dft", "energy_above_hull_meV_per_atom": 26, "band_gap_eV": 0.0, "band_gap_with_spin_orbit_eV": 0.0, "magnetic_order": "none"}, "notes_on_the_results": {"notes": ["When HSE06 is made self-consistent with spin–orbit coupling, there is still no gap.", "The remaining notes are on the crystal's structure and ground state.", "Spin–orbit coupling takes the ground state's density of states at the Fermi level from 0.44 to 0.31 per eV per atom."]}, "run_times": {"this_property": ["HSE06 single point with band energies (15 atoms, 54 k-points, bands at 7 k-points): 67 s on 16 vCPUs (AMD EPYC).", "HSE06 single point (15 atoms, 54 k-points): 57 s on 16 vCPUs (Intel Xeon).", "r²SCAN+SOC single point with band energies (15 atoms, 81 k-points, with a search for the band edges over many further k-points): 38 s on 16 vCPUs (Intel Xeon).", "HSE06+SOC single point with band energies (15 atoms, 54 k-points, bands at 3 k-points): 33 min on 16 vCPUs (Intel Xeon).", "r²SCAN single point (15 atoms, 32 k-points): 11 s on 4 vCPUs (Intel Xeon).", "r²SCAN single point (15 atoms, 250 k-points): 9 s on 16 vCPUs (AMD EPYC).", "r²SCAN single point with band energies (15 atoms, 112 k-points, bands at 112 k-points): 15 s on 16 vCPUs (AMD EPYC).", "Together these used 9.8 vCPU-hours."]}}